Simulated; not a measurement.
{"formula": "Bi2O2S", "space_group": "I4/mmm", "property": "refractive index and optical absorption", "method": {"name": "r²SCAN by independent particles, moved to HSE06's gap, without excitons, local fields, phonons or spin–orbit coupling", "program": "dft", "known_error": "In our tests on 54 crystals with direct gaps over 1.2 eV, it missed the refractive index measured below the gap by 3% on average, while Abbe numbers were about a quarter too high, and absorption near the edge was often only half the measured."}, "notes": ["If p, d or f levels of Bi form a band edge, spin–orbit coupling mixes them, which can brighten a weak or forbidden transition, though not one that parity forbids, and can shrink the spread between polarisations.", "The onsets share the error of HSE06's gap. In our tests on 56 compounds of Tl, Pb or Bi, HSE06 without spin–orbit coupling missed the measured gap by 0.5 eV on average, and was usually too wide.", "The remaining notes are on the crystal's structure and ground state.", "Without spin–orbit coupling, the gap in r²SCAN of a compound of Pb, Bi or Po can be far wider than the real one, as it is in PbTe and Bi₂Te₃.", "With spin–orbit coupling a gap in r²SCAN is usually too narrow, so it needn't be nearer the real one than the gap without."], "caution": "Some of these results are doubtful; see the notes after them.", "structure": {"cell": {"a": 3.839, "c": 12.029}, "sites": [["Bi", "4e", 0, 0, 0.356], ["O", "4d", 0, 0.5, 0.25], ["S", "2a", 0, 0, 0]], "relaxed_in": "r²SCAN", "starting_structure": "a calculated one from the Alexandria database"}, "values": {"refractive_index_at_long_wavelengths": 3.01, "electronic_permittivity": 9.08, "refractive_index_at_589_nm": 3.39, "refractive_index_at_589_nm_by_polarisation": {"across c": 3.53, "along c": 3.1}, "birefringence_at_long_wavelengths": 0.248, "birefringence_at_589_nm": 0.43, "abbe_number": null, "onset_of_direct_absorption_at_1_per_μm_eV": 2.49, "onset_above_band_gap_eV": 0.93, "onset_of_direct_absorption_at_10_per_μm_eV": 2.68, "direct_absorption_at_589_nm_per_μm": 0, "efficiency_of_an_ideal_solar_cell_0.5_μm_thick_by_direct_absorption_percent": 7.3}, "ground_state": {"method": "r²SCAN", "program": "dft", "energy_above_hull_meV_per_atom": 0, "magnetic_order": "none"}, "notes_on_the_results": {"notes": ["Every transition is moved up by 0.37 eV, which makes the least direct gap 2.36 eV, as in HSE06. The band gap in HSE06 is 1.55 eV, and without phonons nothing is absorbed between the two.", "The transition across r²SCAN's least direct gap, at Γ, is weak: its Kane energy 2|p|²/m is 0.27 eV, as a mean over polarisations (0.00 across c and 0.80 along c). The first transition at that point whose mean Kane energy is 1 eV or more lies 0.11 eV higher.", "Some polarisation reaches 1 per μm at 2.48 eV, and at 2.58 eV all of them do, a spread of 0.10 eV. By axis, it is first reached at 2.48 eV across c and 2.58 eV along c.", "Up to 9 eV, the mean ε₂, smoothed, has a peak of 16 at 4.7 eV.", "The mean index rises by 0.5746 from 656 to 486 nm, for an Abbe number of 4.2, which doesn't count, since the crystal absorbs at or near those wavelengths.", "Sunlight (AM1.5G) offers 27.1 mA/cm² above the band gap of 1.55 eV, of which a film 500 nm thick on a mirror, with no reflection at its front, absorbs 6.5 by direct transitions. With only the radiative loss of a perfect absorber with that gap, a film's efficiency would be 7.3%. With so indirect a gap a real film also absorbs with a phonon's help, as silicon does, and could be far more efficient.", "Spin–orbit coupling, which is left out, narrows the least direct gap by 0.31 eV, and may move the onsets by as much. The absorption at 589 nm could then be much stronger. A solar cell's efficiency could be far from this one."]}, "run_times": {"this_property": ["HSE06 single point with band energies (5 atoms, 147 k-points, bands at 6 k-points): 11 s on 16 vCPUs (AMD EPYC).", "r²SCAN single point with independent-particle optics, 2 runs (5 atoms, 200 k-points): 6 s (1 k-point for the optics, 9 empty bands) and 22 s (19 empty bands) on 4 vCPUs (AMD EPYC).", "Together these used 4.8 vCPU-minutes."]}}